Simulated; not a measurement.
{"formula": "V6GaSi", "space_group": "Pm-3", "property": "surface energy and work function", "of": {"face": "(1 1 1)", "termination": "half a plane of Si, with 3 V at 0.70 Å beneath it as cut"}, "method": {"name": "r²SCAN on a slab", "program": "dft", "known_error": "In our r²SCAN tests on four faces of Fe and Ni, work functions were 0.25 to 1.0 eV too low, and Fe's mean surface energy matched measurement; other magnets' are untested."}, "notes": ["The slab was started in the crystal's magnetic order, and no other was tried at the face.", "The surface stress is rough: in our test on one face of a metal, it went from 0.8 to 1.9 N/m with the mesh and the thickness.", "The cut leaves half of one plane on each side, and a face that ends in a whole plane can have very different values.", "The cut breaks 38.9 V–V (2.42 to 2.89 Å), 15.6 V–Ga (2.65 Å) and 15.6 V–Si (2.62 Å) bonds per nm², for the two new faces together.", "The slab is bare and stoichiometric. A learned potential (PET-OMat) chose its cut and starting positions, from which r²SCAN relaxed it. A reconstruction may have been missed, and no other thickness was tried."], "caution": "Some of these results are doubtful; see the notes after them.", "values": {"surface_energy_J_per_m2": 2.48, "work_function_eV": 4.01, "tensile_surface_stress_averaged_over_directions_N_per_m": 0.5, "outer_atoms_move_out_from_slab_middle_A": {"Si": -0.27}}, "structure": {"cell": {"a": 4.716}, "sites": [["V", "6f", 0.2567, 0, 0.5], ["Ga", "1a", 0, 0, 0], ["Si", "1b", 0.5, 0.5, 0.5]], "relaxed_in": "r²SCAN", "starting_structure": "a calculated one from the Materials Project", "slab": {"atoms": 64, "thickness_A": 10.9, "surface_cell": {"a": 6.67, "b": 11.55, "gamma": 90.0}}}, "ground_state": {"method": "r²SCAN", "program": "dft", "energy_above_hull_meV_per_atom": 27, "magnetic_order": "ferromagnetic"}, "notes_on_the_results": {"notes": ["Those differ slightly, which adds to the error of any difference between the runs, and can by itself fail a check.", "Another cut of this face gives 2.55 J/m², as the mean of its two sides.", "The remaining notes are on the crystal's structure and ground state.", "DFT often gives a metal weak moments that the real one lacks, so this one's may not be real."]}, "run_times": {"this_property": ["The learned potential PET-OMat, first guess at the structure, which DFT may not use (8 atoms): 7 s on 4 vCPUs (AMD EPYC).", "The learned potential PET-OMat, screening and relaxations of candidate slabs, 3 runs (at most 96 atoms): from 60 s (1 face) to 2.6 min (9 faces) on 16 vCPUs, summing to 5.0 min.", "r²SCAN relaxation in a fixed cell, with its SCF unconverged (24 atoms, 64 k-points, spin-polarised, cell with vacuum): 12 min on 16 vCPUs (Intel Xeon).", "r²SCAN relaxation in a fixed cell, 3 runs (spin-polarised, cell with vacuum): from 29 min (32 atoms, 48 k-points, 5 steps) to 77 min (24 atoms, 64 k-points, 5 steps) on 16 vCPUs (Intel Xeon), summing to 2.9 h.", "r²SCAN single point, 13 runs (spin-polarised): from 29 s (8 atoms, 2,016 k-points) to 19 min (64 atoms, 60 k-points, cell with vacuum) on 16 vCPUs (Intel Xeon), summing to 53 min.", "r²SCAN relaxation in a fixed cell, 4 runs (spin-polarised, cell with vacuum): from 3.2 min (64 atoms, 24 k-points, 6 steps) to 15 min (64 atoms, 24 k-points, 8 steps) on 16 vCPUs, summing to 40 min.", "Together these used 76 vCPU-hours.", "These runs were for 7 cuts of its faces together."]}}